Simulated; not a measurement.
{"formula": "Sr2RuO5", "space_group": "Pnma", "property": "altermagnetism and spin splitting", "method": {"name": "r²SCAN", "program": "dft", "known_error": "Its classing of a given order agreed with a second analysis for all 137 antiferromagnets in our tests, so it is as sure as the calculated order and structure."}, "notes": ["In the calculated order, spins are opposed in half of the Ru–Ru pairs at 4.11 Å and in half at 5.35 Å. The real crystal's pattern can be another.", "The remaining notes are on the crystal's structure and ground state.", "r²SCAN can choose the wrong magnetic order, or give one to a crystal that really has none."], "caution": "The crystal's structure or ground state is in some doubt; see the notes after the results.", "structure": {"cell": {"a": 7.058, "b": 5.542, "c": 10.857}, "sites": [["Sr", "4c", 0.0351, 0.25, 0.2062], ["Sr", "4c", 0.3136, 0.25, 0.9167], ["Ru", "4c", 0.3091, 0.25, 0.5638], ["O", "4a", 0, 0, 0], ["O", "4c", 0.2266, 0.25, 0.3971], ["O", "4c", 0.4657, 0.25, 0.6987], ["O", "8d", 0.1504, 0.0056, 0.6144]], "relaxed_in": "r²SCAN", "starting_structure": "a calculated one from the Alexandria database"}, "values": {"is_altermagnet": false, "largest_spin_moment_within_a_sphere_μB": 0.93, "best_other_order_less_best_altermagnet_meV_per_magnetic_atom": -13}, "ground_state": {"method": "r²SCAN", "program": "dft", "energy_above_hull_meV_per_atom": 14, "magnetic_order": "antiferromagnetic"}, "notes_on_the_results": {"notes": ["It isn't an altermagnet, since a translation takes one spin's atoms to the other's, which makes the two spins' bands the same at every k-point. Of the orders that were searched, the best altermagnet lies 13 meV per Ru higher. That compares the best order of each sort on the structure and k-points of the search's rougher runs, and so leaves out what each gains by relaxing.", "The remaining notes are on the crystal's structure and ground state.", "In its magnetic order, a distortion shifts atoms by up to 0.01 Å, which is averaged out in the structure that is given.", "Without a U, the gap in r²SCAN of a compound with moments on an open d shell can be several times too narrow.", "The ground state leaves out spin–orbit coupling, which is strong on Ru, and can change or remove the moments, and with them the order and any gap."]}}